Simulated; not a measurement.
{"formula": "Ba3Sb2Se7", "space_group": "C2/c", "property": "Mössbauer parameters", "of": {"nucleus": "121Sb"}, "method": {"name": "r²SCAN+rVV10", "program": "dft", "known_error": "In our tests its isomer shifts missed 16 measured ones by 0.5 mm/s on average, and its quadrupole couplings missed 83 measured ones of various elements, three of them Sb's, by 10% in the median."}, "notes": ["The parameters are for atoms at rest. Velocities are for the γ ray of 37.13 keV. The coupling is eQVzz, for the ground level's tabulated quadrupole moment Q of −543 mb (Stone, IAEA, INDC(NDS)-0833, 2021). A site's number counts its element's sites in the structure's order.", "The isomer shift is against InSb, from the density at the nucleus by a straight line that is fitted to the measured shifts of 16 sites. In our tests that line put InSb itself at +0.47 mm/s, and not at zero. How well it ranks similar crystals hasn't been tested.", "Spin–orbit coupling is left out, which can move the gradients at and beside Sb. In our tests it moved some heavy elements' by next to nothing, and Bi's in Bi₂Se₃ by over half.", "The remaining notes are on the crystal's structure and ground state.", "The gap in r²SCAN+rVV10 is typically 20 to 30% too narrow, by our tests."], "values": {"sites": {"Sb1": {"isomer_shift_mm_per_s": -4.48, "quadrupole_coupling_mm_per_s": 10.42, "Vzz_1e21_V_per_m2": -23.8, "asymmetry": 0.15, "Vzz_axis": "at 37° to its shortest bond (to Se)"}, "Sb2": {"isomer_shift_mm_per_s": -3.54, "quadrupole_coupling_mm_per_s": 10.44, "Vzz_1e21_V_per_m2": -23.8, "asymmetry": 0.65, "Vzz_axis": "at 50° to its shortest bond (to Se)"}}, "mean_isomer_shift_mm_per_s": -4.01}, "structure": {"cell": {"a": 18.955, "b": 12.715, "c": 13.597, "beta": 109.9}, "sites": [["Ba", "8f", 0.099, 0.0055, 0.1721], ["Ba", "8f", 0.1038, 0.4969, 0.174], ["Ba", "8f", 0.1323, 0.2523, 0.4442], ["Sb", "8f", 0.0848, 0.2723, 0.9037], ["Sb", "8f", 0.2341, 0.0281, 0.9916], ["Se", "8f", 0.051, 0.253, 0.1823], ["Se", "8f", 0.0547, 0.2501, 0.632], ["Se", "8f", 0.0812, 0.4801, 0.9109], ["Se", "8f", 0.0852, 0.012, 0.9137], ["Se", "8f", 0.15, 0.2511, 0.1123], ["Se", "8f", 0.2466, 0.1045, 0.6389], ["Se", "8f", 0.2491, 0.1064, 0.3593]], "relaxed_in": "r²SCAN+rVV10", "starting_structure": "a calculated one from the Materials Project"}, "ground_state": {"method": "r²SCAN+rVV10", "program": "dft", "energy_above_hull_meV_per_atom": 0, "magnetic_order": "none"}, "notes_on_the_results": {"notes": ["By Löwdin's projections, Sb1's valence shell holds 1.81 s and 2.57 p electrons, of which the p orbital along the axis of Vzz holds 1.01 electrons, and the two across it 0.78 each on average; Sb2's valence shell holds 1.77 s and 2.63 p electrons, of which the p orbital along the axis of Vzz holds 1.05 electrons, and the two across it 0.79 each on average. These counts move charge from anions to cations, so they compare only between sites with like neighbours, and to about 0.03 electron. In our tests such counts followed large changes of a gradient, but not always those of about 10%. In a few test crystals an s electron was worth about −19 mm/s of shift, and a p electron +1."]}, "run_times": {"this_property": ["r²SCAN+rVV10 single point with electric field gradients (48 atoms, 30 k-points): 77 s on 16 vCPUs (AMD EPYC).", "r²SCAN+rVV10 single point (48 atoms, 30 k-points): 2.0 min on 16 vCPUs (AMD EPYC).", "Together these used 53 vCPU-minutes."]}}